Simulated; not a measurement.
{"formula": "Y10In3Te3", "space_group": "P-62m", "property": "orbital make-up of the electronic states", "method": {"name": "r²SCAN, with Löwdin's projections of the states", "program": "our DFT code", "known_error": "In our tests on 61 crystals, our DFT code and VASP agreed within 0.05 eV on a centre and 1 point on a share nine times in ten, but another choice of orbitals often changes a share by 10 to 60% of itself, and typically moves a centre by 0.1 eV, or by 0.3 for an early metal's d and 0.7 for a metal's p."}, "notes": ["Our DFT code projects the states on free atoms' orbitals, made orthogonal by Löwdin's method, and our own script averages over energy, so counts and shares are approximate.", "A shell's centre is the mean energy of the middle 80% of its filled states, over all its element's atoms, and its marks are the means around their 10% and 90% points. Its count includes its share of the bonds, so a formally empty shell has one too.", "Energies are from the Fermi level, and states are counted down to −17 eV. A shell may have gaps between its marks, so its centre is a mean and needn't be a level. Weight in a distant band can pull a mark far out, and the centre too.", "Densities of states are of both spins, and are converged to about 5%, except beside narrow peaks and in dips. Those at the Fermi level are averaged over about 0.1 eV, so beside a steep edge they take in its tail.", "The rest of the states lies in shells that aren't named, such as most elements' outer s, or in no orbital, as between the atoms. Most metals' empty p shells aren't projected on, so their neighbours' counts and shares take in part of that weight.", "The d shell of Y is wide enough to take in part of the neighbours' states, so its weight in the filled states and at the Fermi level can be too high.", "These states are calculated without spin–orbit coupling, which would split In 5p and Te 5p."], "caution": "The crystal's structure or ground state is in some doubt; see the notes after the results.", "values": {"filled_shells": {"Y 4d": {"electrons_per_atom": 2.1, "centre_eV": -1.74, "lower_mark_eV": -5.8, "upper_mark_eV": -0.3}, "In 5s": {"electrons_per_atom": 1.2, "centre_eV": -5.65, "lower_mark_eV": -6.5, "upper_mark_eV": -3.8}, "In 5p": {"electrons_per_atom": 2.7, "centre_eV": -1.47, "lower_mark_eV": -3.8, "upper_mark_eV": -0.6}, "Te 5s": {"electrons_per_atom": 1.6, "centre_eV": -12.7, "lower_mark_eV": -12.9, "upper_mark_eV": -11.6}, "Te 5p": {"electrons_per_atom": 4.3, "centre_eV": -4.51, "lower_mark_eV": -5.5, "upper_mark_eV": -3.1}}, "states_at_the_fermi_level_per_eV_per_atom": 0.45, "mean_states_per_eV_per_atom_in_ranges_from_the_fermi_level": {"−1.5 to 0 eV": 0.84, "−0.3 to 0 eV": 0.43, "0 to 0.3 eV": 0.73, "0 to 1.5 eV": 0.82}, "shares_at_the_fermi_level_percent": {"Y 4d": 86, "In 5p": 6, "Te 5p": 2, "the rest": 6}, "states_at_the_fermi_level_per_eV_per_atom_of_its_element": {"Y 4d": 0.62, "In 5s": 0.005, "In 5p": 0.14, "Te 5s": 0.007, "Te 5p": 0.038}}, "structure": {"cell": {"a": 9.005, "c": 6.436}, "sites": [["Y", "3f", 0.2399, 0, 0], ["Y", "3g", 0.7567, 0, 0.5], ["Y", "4h", "1/3", "2/3", 0.2488], ["In", "3f", 0.6089, 0, 0], ["Te", "3g", 0.3878, 0, 0.5]], "relaxed_in": "r²SCAN", "starting_structure": "a calculated one from the Alexandria database"}, "ground_state": {"method": "r²SCAN", "program": "our DFT code", "energy_above_hull_meV_per_atom": 14, "magnetic_order": "antiferromagnetic"}, "notes_on_the_results": {"notes": ["Within 1.5 eV of the Fermi level the density of states, per eV and atom and averaged over about 0.1 eV, is highest (1.26) at −0.45 eV. It stays above half of that from −0.93 to −0.28 eV. Within 1.5 eV of the Fermi level it is lowest (0.38) at −0.10 eV.", "The remaining notes are on the crystal's structure and ground state.", "Only some starts reach its moments, and DFT often gives such a metal moments that the real one lacks, so this one's may not be real."]}, "run_times": {"this_property": ["Our DFT code, r²SCAN single point with density of states (16 atoms, 150 k-points, 810-point k-mesh for the density of states, spin-polarised): 3.7 min on 16 vCPUs (AMD EPYC)."]}}